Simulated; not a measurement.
{"formula": "BaV2O6·H2O", "space_group": "P2_12_12_1", "property": "the thermal expansion, the Grüneisen parameter, and the volume and bulk modulus when warm", "method": {"name": "quasi-harmonic phonons, starting from the crystal as relaxed in r²SCAN", "program": "The DFT code; the learned potential PET-OMAD; the learned potential PET-MAD; the learned potential PET-OMat", "settings": {"functional": "PBEsol", "axes": false}, "run_in": "PBEsol", "by_quantity": ["bulk modulus: PBEsol, Reuss's bound at 300 K, on the crystal relaxed again in that", "Grüneisen parameter: PBEsol, quasi-harmonic to first order, at 300 K, on the crystal relaxed again in that", "heat capacity: PBEsol, quasi-harmonic to first order, at constant pressure, with the electrons' part, if any, at 300 K, on the crystal relaxed again in that", "linear thermal expansion: PBEsol, quasi-harmonic to first order, at 300 K, on the crystal relaxed again in that; a mean over directions"], "in_general": "Phonons at a few wavevectors are calculated with the crystal pulled and pushed, after relaxing it in the chosen functional. Grüneisen's relation gives the expansion, at the volume of 0 K. Further anharmonicity and magnetic disorder are left out. For 50 simple crystals at 300 K, PBEsol and r²SCAN were typically 5–10% off measurement, and one time in ten a quarter off (Adachi, 2009; Corruccini and Gniewek, 1961; others). The DFT code gives the forces and stresses. Our own scripts take the compliance and the phonons by finite differences, and sum over the modes. Learned potentials, on structures that they relaxed, usually guide the choice of wavevectors and swelling.", "caveats": ["Learned potentials only chose its wavevectors and screened its stability.", "Here the full approximation takes each frequency as a straight line in the strain. In our test on seven cubic crystals, a fifth to a third of its rise over the first-order value came from that simplification.", "This first-order formula was chosen here over the full quasi-harmonic one because it matched measured expansions better, and this crystal may have been among those compared."]}, "caution": "Some of these results are doubtful; see the notes after them.", "values": {"mean_linear_thermal_expansion_at_300_K_by_PBEsol_in_10⁻⁶/K": 18.1, "mean_linear_thermal_expansion_from_300_to_1000_K_by_PBEsol_in_10⁻⁶/K": null, "mean_Grüneisen_parameter_at_300_K_by_PBEsol": 0.8, "thermal_pressure_coefficient_at_300_K_by_PBEsol_in_MPa/K": 1.66, "Reuss_bulk_modulus_at_300_K_by_PBEsol_in_GPa": "28.3 (and 31.8 at 0 K without vibrations)", "heat_capacity_at_constant_pressure_at_300_K_by_PBEsol_in_J/(K·mol_of_atoms)": 17.2, "volume_at_300_K_with_vibrations_by_PBEsol_in_Å³_per_atom": "13.74 (and 13.48 without them)", "mean_linear_thermal_expansion_at_300_K_in_the_full_quasi-harmonic_approximation_by_PBEsol_in_10⁻⁶/K": 20.6, "share_of_the_positive_part_of_the_expansion_at_300_K_that_modes_with_a_negative_Grüneisen_parameter_cancel_by_PBEsol_in_%": 2}, "structure": {"cell": {"a": 7.39, "b": 8.996, "c": 9.797}, "sites": [["Ba", "4a", 0.237, 0.1051, 0.4737], ["V", "4a", 0.0308, 0.7708, 0.6769], ["V", "4a", 0.2215, 0.4971, 0.4918], ["O", "4a", 0.0075, 0.2373, 0.6607], ["O", "4a", 0.0558, 0.5956, 0.5911], ["O", "4a", 0.1023, 0.3818, 0.3954], ["O", "4a", 0.1051, 0.8598, 0.3353], ["O", "4a", 0.1419, 0.6041, 0.0848], ["O", "4a", 0.1573, 0.3734, 0.8896], ["O", "4a", 0.2139, 0.8733, 0.6705], ["H", "4a", 0.0156, 0.8719, 0.2628], ["H", "4a", 0.152, 0.7599, 0.3258]], "relaxed_in": "r²SCAN", "starting_structure": "one from the Crystallography Open Database (Avtamonova et al., Izvestiya Akademii Nauk SSSR, Neorganicheskie Materialy, 1988), to which we added H by geometry"}, "notes_on_the_results": {"notes": ["Thermal expansion, quasi-harmonic to first order, in the DFT code with PBEsol, after relaxing the crystal again in that method, to 13.48 Å³ per atom. The calculation is without spin, as the crystal had no moments in r²SCAN. The phonons are frozen waves at one special wavevector, in a supercell of 96 atoms, with the crystal pulled and pushed by up to 0.8%. The wavevectors were chosen by the learned potentials PET-OMAD and PET-MAD, which give 19.0 and 16.3 × 10⁻⁶/K for the mean coefficient, on structures that the potentials relaxed and DFT didn't. In our tests on smaller cells such a set typically missed a denser one's mean coefficient by 1%, and one time in ten by 4%.", "At 300 K the mean linear coefficient is 18.1 × 10⁻⁶/K. The mean coefficient is 13.7 at 100 K, 16.9 at 200 K, 18.7 at 400 K, 19.1 at 500 K and 19.5 at 700 K. By 1000 K its mean length has changed by over 1.7%, beyond which this first-order theory isn't trusted. At face value, and if the crystal stays solid, it gives 19.7 at 1000 K, 19.8 at 1300 K and an average of 19.3 from 300 to 1000 K, which isn't counted as a result. The modes and the stiffness are kept as at 0 K, so a real crystal's coefficient usually rises further when hot.", "At 300 K the coefficient is the mean Grüneisen parameter, 0.80, times the heat capacity, 2.07 J/(K cm³), over three times the bulk modulus, 30.5 GPa by Reuss's bound, all at the volume that zero-point motion gives at 0 K. The first two multiply to the thermal pressure coefficient, by which the pressure rises at fixed volume: 1.66 MPa/K. The full quasi-harmonic approximation, which lets the crystal soften as it swells, gives 20.6 × 10⁻⁶/K, and in insulators tends to overshoot. Here the full approximation takes each frequency as a straight line in the strain. In our test on seven cubic crystals, a fifth to a third of its rise over the first-order value came from that simplification.", "The lowest third of the modes, at 110 cm⁻¹ on average and with 56% of their kinetic energy on O, have a Grüneisen parameter of 1.35, and add 14.6 × 10⁻⁶/K to the mean coefficient. For the middle third (329 cm⁻¹, 78% on O) those are 0.35 and 3.1, and for the highest (1298 cm⁻¹, 47% on H) 0.13 and 0.4. In our test, a finer set of wavevectors typically moved such a parameter by under 0.1, but by up to 0.4, and a frequency by up to 6%. Modes with a negative Grüneisen parameter cancel 2% of what the rest adds.", "Zero-point motion changes the static crystal's volume by +0.69%, and warming to 300 K by a further +1.22%, which makes 13.74 Å³ per atom. That takes the bulk modulus from the static crystal's 31.8 GPa to 28.3. The heat capacity at 300 K is 16.9 J/(K·mol of atoms) at constant volume, and 17.2 at constant pressure.", "The calculated modes' frequencies follow, in cm⁻¹ at the volume of 0 K, with each one's Grüneisen parameter under an even pressure in brackets. At q = (1/2, 0, 1/2): 2 × 39 (1.01), 2 × 54 (1.45), 2 × 58 (1.39), 2 × 60 (2.00), 2 × 69 (0.65), 2 × 70 (2.02), 2 × 72 (2.05), 2 × 77 (0.88), 2 × 90 (2.82), 2 × 96 (1.45), 2 × 99 (0.88), 2 × 101 (3.74), 2 × 112 (1.88), 2 × 114 (2.01), 2 × 126 (0.85), 2 × 127 (0.82), 2 × 134 (1.56), 2 × 140 (0.69), 2 × 145 (1.71), 2 × 148 (0.54), 2 × 164 (0.56), 2 × 164 (0.74), 2 × 191 (0.26), 2 × 192 (0.27), 2 × 215 (1.03), 2 × 217 (0.31), 2 × 226 (0.47), 2 × 237 (1.00), 2 × 240 (0.42), 2 × 242 (0.63), 2 × 254 (0.50), 2 × 256 (0.38), 2 × 272 (0.23), 2 × 275 (0.21), 2 × 284 (0.26), 2 × 303 (0.30), 2 × 315 (0.03), 2 × 324 (0.12), 2 × 344 (0.16), 2 × 345 (0.19), 2 × 364 (0.14), 2 × 375 (0.17), 2 × 390 (0.20), 2 × 390 (0.22), 2 × 471 (0.14), 2 × 476 (0.15), 2 × 529 (0.37), 2 × 545 (0.40), 2 × 563 (−0.53), 2 × 568 (−0.53), 2 × 654 (0.14), 2 × 655 (0.18), 2 × 714 (0.66), 2 × 717 (0.61), 2 × 745 (0.35), 2 × 770 (0.32), 2 × 850 (0.27), 2 × 864 (0.29), 2 × 901 (0.26), 2 × 902 (0.24), 2 × 921 (0.17), 2 × 937 (0.14), 2 × 944 (0.12), 2 × 946 (0.16), 2 × 966 (0.11), 2 × 980 (0.10), 2 × 1558 (−0.10), 2 × 1564 (−0.10), 2 × 3256 (−0.27), 2 × 3267 (−0.26), 2 × 3448 (0.11), 2 × 3453 (0.11). Here q is in the reciprocal axes of the conventional cell.", "In DFT the crystal is stable at the wavevectors that were calculated, near the volume that zero-point motion gives it, and hasn't been tested elsewhere. It is stable throughout the zone in the learned potentials PET-OMAD, PET-MAD and PET-OMat, on structures that the potentials relaxed and DFT didn't. Left out are defects, melting and other changes of phase, and any anharmonicity beyond the modes' shift with strain."], "on_the_method": {"caveats": ["The wavevectors were chosen by the learned potentials PET-OMAD and PET-MAD, which give 19.0 and 16.3 × 10⁻⁶/K for the mean coefficient, on structures that the potentials relaxed and DFT didn't. In our tests on smaller cells such a set typically missed a denser one's mean coefficient by 1%, and one time in ten by 4%.", "For the middle third (329 cm⁻¹, 78% on O) those are 0.35 and 3.1, and for the highest (1298 cm⁻¹, 47% on H) 0.13 and 0.4. In our test, a finer set of wavevectors typically moved such a parameter by under 0.1, but by up to 0.4, and a frequency by up to 6%."]}}, "run_times": {"this_calculation": ["PBEsol single point (48 atoms, 3×3×3 k-mesh): 56 s on 4 vCPUs (Intel Xeon).", "PBEsol single point, 155 runs: from 13 s (48 atoms, 54 k-points) to 95 s (96 atoms, 18 k-points) on 16 vCPUs, summing to 86 min.", "PBEsol relaxation (48 atoms, 3×3×3 k-mesh, 7 steps): 20 s on 16 vCPUs (AMD EPYC).", "The learned potential PET-OMAD, relaxation, and quasi-harmonic phonons in supercells (48-atom unit cell): 3.4 min on 16 vCPUs (AMD EPYC).", "The learned potential PET-MAD, relaxation, and quasi-harmonic phonons in supercells (48-atom unit cell): 4.7 min on 16 vCPUs (AMD EPYC).", "The learned potential PET-OMat, relaxation, and quasi-harmonic phonons in supercells (48-atom unit cell): 3.4 min on 16 vCPUs (AMD EPYC).", "Together these used 26 vCPU-hours."]}}